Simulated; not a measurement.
{"what": "Decomposition of MoCp(CO)2(NO) in the gas", "formula": "MoC7H5NO3", "abbreviations": {"Cp": "cyclopentadienyl, C5H5"}, "about": "The first step by which one uncharged molecule falls into two, in the gas, which competes with atomic layer deposition. Routes of several steps, chains of radicals, reactions between molecules and those on surfaces weren't searched, and any of them can be far faster. The molecule is a precursor, a co-reactant or a possible by-product of a cycle that deposits a conductor, and may never have been made. Formulas show which atoms are joined, and no multiple bonds.", "method": {"program": "Our DFT code, in Gaussian basis sets, with all electrons and scalar relativity (X2C), but for the values that are marked as in plane waves.", "search": "The learned potential OrbMol-v2 searched each species' shapes, conformers and spins. It also ranked the breaking of every bond outside a ring, and the usual eliminations, in which an atom or group moves through a ring of up to six to another that then leaves. It sought the saddles of up to six with low products. DFT followed the loss of each ligand from a metal, and what the potential found likeliest of the rest. Retro-ene steps, those that break two bonds of a ring, and most within one alkyl group weren't searched.", "structures": "The lowest few forms of each low spin, and the saddles, were relaxed in PBE0-D3(BJ), which also gave the harmonic vibrations. That used x2c-TZVPPall on C and H, and the energies' basis on other atoms.", "energies": "Single points on those structures, each with a search for lower electronic states, in x2c-TZVPPall (quadruple zeta from K on) with added diffuse functions, and with no counterpoise correction. Open shells are unrestricted, and so is a singlet where that lowers it. Each species has the spin that is lowest in ωB97M-V, which is the main method, and a saddle has the molecule's. ωB97M(2) is a double hybrid, which can fail badly for a partly filled d shell.", "CCSD(T)": "On restricted Hartree–Fock orbitals, in x2c-TZVPPall, plus MP2's change on going to x2c-QZVPPall with added diffuse functions. Hf to Hg instead have cc-pwCVTZ-PP and cc-pwCVQZ-PP, with core potentials. The valence is correlated, with any shells just under it. It isn't extrapolated to a complete basis.", "ωB97M-V in PySCF": "A repeat in a second code, PySCF, on the same structures, in def2-TZVPPD, which has core potentials beyond Kr and otherwise no relativity.", "plane_waves": "Four functionals that are used on metals' surfaces are shown for comparison, and enter no rate. They are PAW single points on the same structures and spins, with 10 Å or more between periodic images, and cutoffs centred on 510 or 570 eV. RPBE has no dispersion, and optB88-vdW is close kin to rev-vdW-DF2, so their agreement shows little.", "thermal_terms": "An ideal gas of rigid rotors with unscaled harmonic vibrations, in one conformer. The entropy of modes under about 100 cm⁻¹ is damped by Grimme's formula. All the methods share these terms, and the spin–orbit shift.", "charges_and_bond_orders": "Intrinsic charges come from our DFT code's own form of intrinsic atomic orbitals, and bond orders are Wiberg–Mayer indices in similar orbitals.", "rates": "A channel with a saddle has transition-state theory's rate, with no tunnelling. One without is a rough ceiling, as no path was calculated: the equilibrium constant, times the rate at which its products would rejoin at every collision of hard spheres 5 Å across. That ceiling and kT/h cap every channel. A barrier to rejoining, a change of spin or the need to line up can make the real rate lower by powers of ten. Each is then slowed to 100 Pa of N2 by Lindemann and Hinshelwood's formula, with strong collisions and harmonic states. They're forward rates alone, and an error of 10 kJ/mol changes one 8-fold at 300 °C. The shared entropies' error can be tenfold too, and isn't in the spread."}, "check_against_measurements": "On 25 measured binding enthalpies of neutral ligands (mostly CO on transition metals, and amines and ethers on group 13), ωB97M-V is off by a mean of 13 kJ/mol (12%), and misses the marks that were set beforehand. On 30 measured transition metals' bond enthalpies (nearly all to F, Cl or methyl, and none of them to Zr or Hf), ωB97M-V is off by a mean of 18 kJ/mol (4.8%), and passes the marks that were set beforehand. Against 5 measured rates of silanes' and aluminium alkyls' eliminations at high pressure, the rates were off by a mean factor of 18.1 in ωB97M-V, 19.8 in PBE0-D3(BJ) and 86.0 in r²SCAN-D4. As free-energy barriers, in ωB97M-V, 8 differences between them of over 0.2 eV (0.68 on average) were 29% off, and 100% had the right sign. So ωB97M-V missed our pass mark (tenfold, with differences under 50% off and 85% right in sign). No transition metal's rate was checked, nor the slowing at low pressure.", "searched": {"starts_of_the_molecule": 42, "channels_ranked_by_the_learned_potential": 10, "saddles_sought": 0, "saddles_that_it_found": 0}, "doubts": ["Some of these results are doubtful; see the notes after them."], "channels": [{"reaction": "MoCp(CO)2(NO) → MoCp(CO)(NO) + CO", "how": "a ligand leaves the metal", "products_less_the_molecule": {"enthalpy_at_298_K_kJ_per_mol": {"ωB97M-V": 200.1, "PBE0-D3(BJ)": 229.5, "r²SCAN-D4": 238.6, "ωB97M(2)": 211.4, "CCSD(T)": 205.7, "ωB97M-V in PySCF": 203.3}, "agreement": "They agree on its sign, and span 39 kJ/mol, or 19% of ωB97M-V's.", "the_same_in_plane_waves": {"rev-vdW-DF2": 231.1, "r²SCAN+rVV10": 239.8, "optB88-vdW": 228.1, "RPBE": 203.6}, "spin–orbit_shift_within_those_kJ_per_mol (self-consistent two-component PBE0's)": -0.3, "PBE0-D3(BJ)_entropy_at_298_K_and_1_bar_J_per_mol_K": 158}, "ceiling_on_the_forward_rate_at_300_°C": {"log10_per_s_in_100_Pa_of_N2": {"ωB97M-V": 0.0, "PBE0-D3(BJ)": -2.7, "r²SCAN-D4": -3.5, "ωB97M(2)": -1.0, "CCSD(T)": -0.5}, "in_ωB97M-V": {"at_high_pressure": {"log10_per_s": 0.0, "Arrhenius_energy_kJ_per_mol": 199, "log10_of_the_prefactor_per_s": 18.2}, "log10_of_the_share_of_10_Pa_of_this_reactant_that_this_step_alone_would_split_at_equilibrium": -2.9}}}, {"reaction": "MoCp(CO)2(NO) → MoCp(CO)2 + NO", "how": "a ligand leaves the metal", "products_less_the_molecule": {"enthalpy_at_298_K_kJ_per_mol": {"ωB97M-V": 303.0, "PBE0-D3(BJ)": 338.1, "r²SCAN-D4": 370.4, "ωB97M(2)": 360.0, "CCSD(T)": 350.6, "ωB97M-V in PySCF": 308.0}, "agreement": "They agree on its sign, and span 67 kJ/mol, or 22% of ωB97M-V's.", "the_same_in_plane_waves": {"rev-vdW-DF2": 388.1, "r²SCAN+rVV10": 371.4, "optB88-vdW": 382.5, "RPBE": 345.7}, "spin–orbit_shift_within_those_kJ_per_mol (self-consistent two-component PBE0's)": -1.1, "PBE0-D3(BJ)_entropy_at_298_K_and_1_bar_J_per_mol_K": 173}, "ceiling_on_the_forward_rate_at_300_°C": {"log10_per_s_in_100_Pa_of_N2": {"ωB97M-V": -8.6, "PBE0-D3(BJ)": -11.8, "r²SCAN-D4": -14.7, "ωB97M(2)": -13.7, "CCSD(T)": -12.9}, "in_ωB97M-V": {"at_high_pressure": {"log10_per_s": -8.6, "Arrhenius_energy_kJ_per_mol": 303, "log10_of_the_prefactor_per_s": 19.1}, "log10_of_the_share_of_10_Pa_of_this_reactant_that_this_step_alone_would_split_at_equilibrium": -7.2}}}, {"reaction": "MoCp(CO)2(NO) → Mo(CO)2(NO) + Cp", "how": "a ligand leaves the metal", "products_less_the_molecule": {"enthalpy_at_298_K_kJ_per_mol": {"ωB97M-V": 503.0, "PBE0-D3(BJ)": 485.0, "r²SCAN-D4": 472.5, "ωB97M(2)": 539.9, "CCSD(T)": 518.3, "ωB97M-V in PySCF": 508.7}, "agreement": "They agree on its sign, and span 67 kJ/mol, or 13% of ωB97M-V's.", "the_same_in_plane_waves": {"rev-vdW-DF2": 472.5, "r²SCAN+rVV10": 479.2, "optB88-vdW": 464.5, "RPBE": 408.9}, "spin–orbit_shift_within_those_kJ_per_mol (self-consistent two-component PBE0's)": -0.4, "PBE0-D3(BJ)_entropy_at_298_K_and_1_bar_J_per_mol_K": 214}, "ceiling_on_the_forward_rate_at_300_°C": {"log10_per_s_in_100_Pa_of_N2": {"ωB97M-V": -24.8, "PBE0-D3(BJ)": -23.1, "r²SCAN-D4": -22.0, "ωB97M(2)": -28.1, "CCSD(T)": -26.2}, "in_ωB97M-V": {"at_high_pressure": {"log10_per_s": -24.8, "Arrhenius_energy_kJ_per_mol": 503, "log10_of_the_prefactor_per_s": 21.1}, "log10_of_the_share_of_10_Pa_of_this_reactant_that_this_step_alone_would_split_at_equilibrium": -15.2}}}], "these_channels_together": {"conditions": "10 Pa of the vapour in 100 Pa of N2. In ωB97M-V at 300 °C the fastest is MoCp(CO)2(NO) → MoCp(CO)(NO) + CO, which has only a ceiling. It's for single molecules, with no oligomer counted.", "fastest_of_them_at_300_°C": "the same in every method", "log10_of_the_ceiling_on_the_forward_rate_per_s": {"100 °C": {"ωB97M-V": -9.8, "PBE0-D3(BJ)": -13.9, "r²SCAN-D4": -15.2, "ωB97M(2)": -11.4, "CCSD(T)": -10.6}, "200 °C": {"ωB97M-V": -3.8, "PBE0-D3(BJ)": -7.1, "r²SCAN-D4": -8.1, "ωB97M(2)": -5.1, "CCSD(T)": -4.5}, "300 °C": {"ωB97M-V": 0.0, "PBE0-D3(BJ)": -2.7, "r²SCAN-D4": -3.5, "ωB97M(2)": -1.0, "CCSD(T)": -0.5}, "400 °C": {"ωB97M-V": 2.7, "PBE0-D3(BJ)": 0.4, "r²SCAN-D4": -0.3, "ωB97M(2)": 1.8, "CCSD(T)": 2.3}}, "spread_across_methods_in_powers_of_ten": {"100 °C": 5.4, "200 °C": 4.3, "300 °C": 3.5, "400 °C": 3.0}, "°C_at_which_the_ceiling_on_the_forward_rate_reaches_0.01_per_s": {"ωB97M-V": 245, "PBE0-D3(BJ)": 320, "r²SCAN-D4": 345, "ωB97M(2)": 270, "CCSD(T)": 260}, "°C_at_which_MoCp(CO)2(NO) → MoCp(CO)(NO) + CO_alone_would_split_1%_of_10_Pa_of_its_reactant_at_equilibrium": {"ωB97M-V": 365, "PBE0-D3(BJ)": 455, "r²SCAN-D4": 485, "ωB97M(2)": 400, "CCSD(T)": 380}}, "species": [{"species": "MoCp(CO)2(NO)", "spin_in_ωB97M-V": "singlet", "spins_relaxed_in_DFT": ["singlet", "triplet"], "in_PBE0-D3(BJ)": {"ligands": [{"ligand": "Cp", "count": 1, "distances_Å": {"Mo–C": [2.359, 2.359, 2.359, 2.371, 2.371]}, "summed_bond_order": 1.08, "intrinsic_charge_e": -0.32}, {"ligand": "CO", "count": 2, "distances_Å": {"Mo–C": [1.976]}, "summed_bond_order": 1.02, "intrinsic_charge_e": -0.07}, {"ligand": "NO", "count": 1, "distances_Å": {"Mo–N": [1.8]}, "summed_bond_order": 1.51, "intrinsic_charge_e": -0.14}], "centre's_charge_e": {"intrinsic": 0.6, "Bader": 1.44}, "dipole_moment_D": 3.78, "highest_filled_level_eV": -6.39, "orbital_gap_eV": 4.58, "zero_point_energy_kJ_per_mol": 288.9, "entropy_at_298_K_J_per_mol_K": 442, "atoms_Å": "Mo 0.000 0.000 0.000; C -1.837 0.322 1.464; H -1.684 0.508 2.516; C -1.996 -0.952 0.856; H -1.985 -1.903 1.364; C -2.171 -0.754 -0.532; H -2.329 -1.528 -1.265; C -2.127 0.643 -0.790; H -2.257 1.117 -1.750; C -1.914 1.302 0.450; H -1.842 2.369 0.595; C 1.095 1.593 -0.407; O 1.708 2.534 -0.625; C 0.787 -0.875 -1.587; O 1.217 -1.402 -2.507; N 1.298 -0.666 1.054; O 2.096 -1.109 1.772"}}, {"species": "MoCp(CO)(NO)", "spin_in_ωB97M-V": "singlet", "spins_relaxed_in_DFT": ["singlet", "triplet", "quintet"], "other_low_spins'_electronic_energies_over_it_kJ_per_mol": {"triplet": {"ωB97M-V": 19.1, "PBE0-D3(BJ)": 17.9, "r²SCAN-D4": 21.0, "ωB97M(2)": 42.1}}, "in_PBE0-D3(BJ)": {"ligands": [{"ligand": "Cp", "count": 1, "distances_Å": {"Mo–C": [2.248, 2.253, 2.348, 2.364, 2.394]}, "summed_bond_order": 1.42, "intrinsic_charge_e": -0.3}, {"ligand": "CO", "count": 1, "distances_Å": {"Mo–C": [1.956]}, "summed_bond_order": 1.15, "intrinsic_charge_e": -0.14}, {"ligand": "NO", "count": 1, "distances_Å": {"Mo–N": [1.782]}, "summed_bond_order": 1.64, "intrinsic_charge_e": -0.21}], "centre's_charge_e": {"intrinsic": 0.65, "Bader": 1.32}, "atoms_Å": "Mo 0.000 0.000 0.000; C -2.185 -0.391 -0.766; H -2.408 -0.707 -1.773; C -2.185 0.936 -0.290; H -2.372 1.816 -0.889; C -1.877 0.936 1.089; H -1.835 1.799 1.735; C -1.655 -0.418 1.470; H -1.407 -0.763 2.462; C -1.841 -1.247 0.329; H -1.814 -2.325 0.312; C 0.806 -1.440 -1.050; O 1.183 -2.382 -1.592; N 1.255 -0.147 1.256; O 1.957 -0.305 2.179"}}, {"species": "CO", "spin_in_ωB97M-V": "singlet", "in_PBE0-D3(BJ)": {"bond_lengths_Å": {"C–O": [1.12]}, "atoms_Å": "C 0.000 0.000 0.000; O -1.112 0.001 -0.160"}}, {"species": "MoCp(CO)2", "spin_in_ωB97M-V": "doublet", "spins_relaxed_in_DFT": ["doublet", "quartet"], "other_low_spins'_electronic_energies_over_it_kJ_per_mol": {"quartet": {"ωB97M-V": 13.9, "PBE0-D3(BJ)": 14.9, "r²SCAN-D4": 21.7, "ωB97M(2)": 31.0}}, "in_PBE0-D3(BJ)": {"ligands": [{"ligand": "Cp", "count": 1, "distances_Å": {"Mo–C": [2.24, 2.295, 2.295, 2.374, 2.374]}, "summed_bond_order": 1.51, "intrinsic_charge_e": -0.25}, {"ligand": "CO", "count": 2, "distances_Å": {"Mo–C": [1.948]}, "summed_bond_order": 1.19, "intrinsic_charge_e": -0.15}], "centre's_charge_e": {"intrinsic": 0.55, "Bader": 1.14}, "atoms_Å": "Mo 0.000 0.000 0.000; C -0.449 -0.609 2.167; H -0.576 -1.643 2.446; C -1.472 0.253 1.670; H -2.514 0.005 1.555; C -0.881 1.535 1.461; H -1.394 2.416 1.109; C 0.484 1.455 1.813; H 1.200 2.262 1.762; C 0.751 0.131 2.249; H 1.705 -0.245 2.588; C -0.652 -1.699 -0.696; O -1.120 -2.691 -1.051; C -1.123 0.630 -1.462; O -1.866 0.996 -2.263"}}, {"species": "NO", "spin_in_ωB97M-V": "doublet", "in_PBE0-D3(BJ)": {"bond_lengths_Å": {"N–O": [1.14]}, "atoms_Å": "N 0.000 0.000 0.000; O 0.820 0.789 -0.053"}}, {"species": "Mo(CO)2(NO)", "spin_in_ωB97M-V": "doublet", "spins_relaxed_in_DFT": ["doublet", "quartet"], "in_PBE0-D3(BJ)": {"ligands": [{"ligand": "CO", "count": 2, "distances_Å": {"Mo–C": [1.923]}, "summed_bond_order": 1.26, "intrinsic_charge_e": -0.07}, {"ligand": "NO", "count": 1, "distances_Å": {"Mo–N": [1.791]}, "summed_bond_order": 1.56, "intrinsic_charge_e": -0.2}], "centre's_charge_e": {"intrinsic": 0.41, "Bader": 1.18}, "atoms_Å": "Mo 0.000 0.000 0.000; C 0.158 1.861 -0.456; O 0.227 2.982 -0.694; C 0.585 0.604 1.735; O 0.820 1.014 2.785; N -1.766 0.168 0.247; O -2.834 0.489 0.599"}}, {"species": "Cp", "spin_in_ωB97M-V": "doublet", "in_PBE0-D3(BJ)": {"bond_lengths_Å": {"C–H": [1.08], "C–C": [1.36, 1.37, 1.42, 1.44, 1.47]}, "atoms_Å": "C 0.000 0.000 0.000; H 0.212 0.166 -1.048; C 0.111 0.969 1.029; H 0.420 1.994 0.902; C -0.247 0.355 2.200; H -0.275 0.806 3.182; C -0.596 -1.044 1.906; H -0.916 -1.769 2.640; C -0.442 -1.245 0.572; H -0.614 -2.160 0.027"}}], "relaxed_again_in_plane_waves": {"method": "From the same search, relaxed in rev-vdW-DF2 with the spin held, and with vibrations by finite differences. Its entropy is harmonic, at 1 bar, with softer modes raised to 50 cm⁻¹.", "species": [{"species": "MoCp(CO)2(NO)", "in_rev-vdW-DF2": {"spin": "singlet", "entropy_at_298_K_J_per_mol_K": 462, "wavenumbers_cm⁻¹_(imaginary_as_negative)": "-20 70 76 78 86 90 303 312 335 389 444 449 457 466 552 584 588 599 610 622 779 784 808 824 828 881 891 994 1000 1047 1050 1106 1246 1344 1351 1413 1419 1728 1935 1994 3138 3139 3150 3156 3163"}}]}, "notes_on_the_results": {"doubts": ["ωB97M-V's energy of MoCp(CO)2(NO) → MoCp(CO)2 + NO is 48 kJ/mol below CCSD(T)'s 360 (both electronic), so the main value is unsure.", "The energy of MoCp(CO)2(NO) → Mo(CO)2(NO) + Cp by ωB97M(2) lies 37 kJ/mol outside the other functionals' 489 to 520 (all electronic). Either side may be wrong.", "In ωB97M-V the triplet of MoCp(CO)(NO) is only 19 kJ/mol higher, which is too little to be sure of its spin.", "In ωB97M-V the quartet of MoCp(CO)2 is only 14 kJ/mol higher, which is too little to be sure of its spin.", "CCSD(T) is unsure for Mo(CO)2(NO), whose T1 diagnostic is 0.048.", "Our DFT code warned of Mo(CO)2(NO) in CCSD(T) (reference not lowest), so that method's value is less sure."]}, "run_times": ["search over shapes, conformers and spins, with the learned potential OrbMol-v2, 7 runs (2 to 17 atoms): 8 to 291 s each on 4 vCPUs (AMD EPYC, Intel Xeon).", "rev-vdW-DF2 relaxations and vibrations in plane waves, in our DFT code (17 atoms): 1,818 s on 8 vCPUs (AMD EPYC).", "single points in four functionals in plane waves, in our DFT code, 8 runs (2 to 17 atoms): 39 to 313 s each on 8 vCPUs (AMD EPYC).", "PBE0-D3(BJ) relaxations and vibrations, in our DFT code, 3 runs (15 to 17 atoms): 572 to 811 s each on 8 vCPUs (AMD EPYC).", "single points in four functionals, with PBE0's charges and bond orders, in our DFT code, 5 runs (15 to 17 atoms): 171 to 411 s each on 8 vCPUs (AMD EPYC).", "survey of the ways to fall apart, with the learned potential OrbMol-v2 (17 atoms): 187 s on 4 vCPUs (AMD EPYC).", "PBE0 single points without and with spin–orbit coupling, in our DFT code, 3 runs (15 to 17 atoms): 14 to 102 s each on 8 vCPUs (AMD EPYC).", "CCSD(T) in a triple-zeta basis, and MP2 in a quadruple-zeta one, in our DFT code (17 atoms): 538 s on 32 vCPUs (AMD EPYC).", "CCSD(T) in a triple-zeta basis, and MP2 in a quadruple-zeta one, in our DFT code, 3 runs (7 to 15 atoms): 644 to 1,805 s each on 16 vCPUs (AMD EPYC, Intel Xeon).", "PBE0-D3(BJ) relaxations and vibrations, in our DFT code, 4 runs (2 to 10 atoms): 9 to 2,755 s each on 4 vCPUs (AMD EPYC).", "single points in four functionals, with PBE0's charges and bond orders, in our DFT code, 4 runs (2 to 10 atoms): 5 to 140 s each on 4 vCPUs (AMD EPYC).", "PBE0 single points without and with spin–orbit coupling, in our DFT code, 4 runs (2 to 10 atoms): 4 to 50 s each on 4 vCPUs (AMD EPYC).", "CCSD(T) in a triple-zeta basis, and MP2 in a quadruple-zeta one, in our DFT code, 2 runs (2 atoms): 4 to 5 s each on 4 vCPUs (AMD EPYC).", "CCSD(T) in a triple-zeta basis, and MP2 in a quadruple-zeta one, in our DFT code (15 atoms): 86 s on one H200.", "CCSD(T) in a triple-zeta basis, and MP2 in a quadruple-zeta one, in our DFT code (10 atoms): 84 s on 8 vCPUs (AMD EPYC)."]}